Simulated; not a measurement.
{"material": "LaSi₂ on F-terminated diamond(111)", "family": "contacts to diamond", "design": {"semiconductor": "diamond", "face": "(111)", "contact": "LaSi2", "termination": "F"}, "name": "LaSi₂ on F-terminated diamond(111)", "semiconductor": "diamond", "semiconductor_face": "(111)", "contact": "LaSi2", "contact_structure": "ThSi₂ type", "contact_space_group": "I4_1/amd", "spin": "none, so any magnetic order is left out", "terminating_element": "F", "segregated_element": null, "method": "Periodic cells of alternating semiconductor and contact, each with two interfaces and its own orientation of the contact, which takes the strain. The learned potential PET-MAD chose each cell's endings and arrangement. Our DFT code then relaxed all but the semiconductor's middle in r²SCAN (PAW, 480 eV). A barrier joins r²SCAN's Fermi level to the bulk's HSE06 band edges through the electrostatic potential in that middle, with spin–orbit coupling in the valence edge. It and the interface energy are means of the cell's two interfaces. The interface energy is against the bulk semiconductor and the strained contact, whose strain energy is the learned potential's, at the chemical potentials given, which are in the middle of any range that is left free, and against the pure element for any added atoms. That with no reservoir has each cell at the potentials that favour it least, of those that the two crystals allow. A relaxation has settled once its forces are under 0.12 eV/Å and the next step promises under 0.03 eV, or once they are under 0.35 eV/Å and two steps have gained under 0.03 eV.", "check_against_measurements": {"summary": "This method failed its comparison with measurements on such contacts. Against published hole barriers of 38 contacts on bare or terminated diamond, it was 0.62 eV off (root mean square), and 0.31 eV too high on average. The difference between two contacts or terminations was 0.66 eV off, which ties with the 0.67 eV of predicting none. Compounds and interface energies are unchecked. That comparison came before terminated faces were made to keep their order, and a rerun of most of those cases was no better. The calculated gap is 5.30 eV, against a measured 5.47 (as quoted by Baumann and Nemanich, Journal of Applied Physics 83, 2072, 1998). So these values are this method's, and aren't known to be a real contact's.", "properties": {}}, "notes": ["with one cell, the barrier is that of the arrangement found, and another search could give a different one", "the interface energy includes the added atoms' binding, against their own gas or crystal, so it can be negative", "every interface is clean and at 0 K; the search lets the outer 3 to 4 Å of each crystal mix, which for a reactive metal can take up most or all of the contact, as that may be only 11 Å thick", "the search is short and can miss the lowest arrangement, and the barriers have no image lowering or band bending", "the k-mesh is shifted to leave out the zone's centre, so states at a band's very edge aren't sampled; a negative barrier means that the Fermi level lies in the band, and its size is rough", "VASP supplied the band edges' small steps from the k-mesh to the true extrema, and the spin–orbit shift", "each face has one terminating atom for each of its outer atoms, and the search favoured arrangements that keep that layer on it under the contact"], "caution": "Some of these results are doubtful; see the notes after them.", "electron_barrier_eV": 0.33, "hole_barrier_eV": 4.97, "hse06_band_gap_eV": 5.3, "interface_energy_J_per_m2": -5.27, "interface_energy_with_no_reservoir_J_per_m2": -4.81, "values_are": "means over the cells", "cells_without_a_result": 0, "barrier_standard_error_eV": 0.23, "barrier_standard_error_is": "from the 0.23 eV by which such a contact's cells usually scatter", "chemical_potentials_against_the_elements_eV": {"C": 0.0, "La": -1.06, "Si": -0.53}, "cells": [{"contact_face": "(001)", "contact_strains_percent": [-0.4, -4.1], "area_angstrom2": 54.9, "formula": "C200F20La18Si30", "electron_barrier_eV": 0.33, "hole_barrier_eV": 4.97, "interface_energy_J_per_m2": -5.27, "rough_electron_barriers_at_the_semiconductors_upper_and_lower_faces_from_the_field_in_its_middle_eV": [0.45, 0.2], "k_mesh": [6, 2, 1], "largest_force_eV_per_angstrom": 0.221, "relaxation_settled": true, "thickest_mixed_layer_angstrom": 0.0, "contact_atoms": 48, "contact_atoms_over_3.6_angstrom_from_the_semiconductors": 48, "structure_from_the_learned_potential": {"lattice_angstrom": [[0.0, 4.361, 0.0], [-12.589, 0.0, 0.0], [-2.1, 0.682, 43.612]], "species": ["Si", "Si", "Si", "Si", "Si", "Si", "La", "La", "La", "F", "F", "F", "F", "F", "F", "F", "F", "F", "F", "C", "C", "C", "C", "C", "C", "C", "C", "C", "C", "C", "C", "C", "C", "C", "C", "C", "C", "C", "C", "C", "C", "C", "C", "C", "C", "C", "C", "C", "C", "C", "C", "C", "C", "C", "C", "C", "C", "C", "C", "C", "C", "C", "C", "C", "C", "C", "C", "C", "C", "C", "C", "C", "C", "C", "C", "C", "C", "C", "C", "C", "C", "C", "C", "C", "C", "C", "C", "C", "C", "C", "C", "C", "C", "C", "C", "C", "C", "C", "C", "C", "C", "C", "C", "C", "C", "C", "C", "C", "C", "C", "C", "C", "C", "C", "C", "C", "C", "C", "C", "C", "C", "C", "C", "C", "C", "C", "C", "C", "C", "C", "C", "C", "C", "C", "C", "C", "C", "C", "C", "C", "C", "C", "C", "C", "C", "C", "C", "C", "C", "C", "C", "C", "C", "C", "C", "C", "C", "C", "C", "C", "C", "C", "C", "C", "C", "C", "C", "C", "C", "C", "C", "C", "C", "C", "C", "C", "C", "C", "C", "C", "C", "C", "C", "C", "C", "C", "C", "C", "C", "C", "C", "C", "C", "C", "C", "C", "C", "C", "C", "C", "C", "C", "C", "C", "C", "C", "C", "C", "C", "C", "C", "C", "C", "C", "C", "C", "C", "C", "C", "F", "F", "F", "F", "F", "F", "F", "F", "F", "F", "La", "La", "La", "Si", "Si", "Si", "Si", "Si", "Si", "La", "La", "La", "Si", "Si", "Si", "Si", "Si", "Si", "La", "La", "La", "Si", "Si", "Si", "Si", "Si", "Si", "La", "La", "La", "Si", "Si", "Si", "Si", "Si", "Si", "La", "La", "La"], "cartesian_positions_angstrom": [[-8.81, 1.811, -14.356], [-0.418, 1.856, -14.353], [-4.614, 1.859, -14.352], [-10.903, 1.833, -13.124], [-6.713, 1.835, -13.124], [-2.513, 1.869, -13.117], [-8.81, 3.968, -12.12], [-0.411, 4.053, -12.119], [-4.62, 4.055, -12.117], [-7.551, 2.913, -9.862], [-10.072, 2.887, -9.868], [0.013, 2.863, -9.863], [-11.341, 0.732, -9.874], [-6.295, 0.709, -9.861], [-5.042, 2.885, -9.855], [-8.814, 0.757, -9.861], [-2.524, 2.922, -9.858], [-3.763, 0.734, -9.86], [-1.267, 0.733, -9.864], [-6.297, 0.718, -8.45], [-11.333, 0.72, -8.458], [-7.56, 2.909, -8.447], [-10.074, 2.907, -8.453], [-2.519, 2.908, -8.454], [-3.778, 0.723, -8.443], [0.001, 2.903, -8.439], [-1.262, 0.724, -8.446], [-5.039, 2.901, -8.436], [-8.816, 0.727, -8.438], [-6.299, 3.629, -7.97], [-8.819, 3.633, -7.972], [-11.328, 3.633, -7.969], [-7.555, 1.452, -7.972], [-10.076, 1.452, -7.976], [-5.04, 1.448, -7.97], [-12.591, 1.447, -7.972], [-3.778, 3.63, -7.972], [-2.52, 1.451, -7.97], [-1.26, 3.63, -7.97], [-5.036, 1.448, -6.414], [-6.295, 3.632, -6.419], [-11.331, 3.631, -6.417], [-7.551, 1.45, -6.418], [-10.076, 1.45, -6.421], [-8.812, 3.634, -6.418], [-0.0, 1.448, -6.418], [-2.52, 1.449, -6.417], [-1.26, 3.633, -6.414], [-3.778, 3.63, -6.418], [-12.588, -0.002, -5.904], [-7.55, -0.004, -5.905], [-5.036, -0.005, -5.907], [-10.071, -0.005, -5.905], [-2.52, -0.004, -5.905], [-11.331, 2.178, -5.906], [-6.292, 2.18, -5.905], [-3.777, 2.178, -5.904], [-1.259, 2.175, -5.906], [-8.813, 2.175, -5.907], [-12.589, 4.359, -4.365], [-11.328, 2.178, -4.362], [-10.072, 4.358, -4.365], [-5.035, -0.004, -4.367], [-7.554, -0.004, -4.366], [-2.517, -0.002, -4.368], [-1.259, 2.178, -4.362], [-6.295, 2.179, -4.362], [-8.813, 2.179, -4.362], [-3.776, 2.18, -4.363], [-3.774, 0.725, -3.853], [-5.035, 2.905, -3.85], [-1.26, 0.721, -3.851], [-2.518, 2.908, -3.853], [-11.328, 0.722, -3.851], [0.001, 2.906, -3.85], [-8.814, 0.722, -3.854], [-10.071, 2.906, -3.851], [-6.296, 0.724, -3.852], [-7.554, 2.906, -3.852], [-3.777, 0.727, -2.313], [-5.036, 2.907, -2.313], [-1.259, 0.727, -2.313], [-2.518, 2.907, -2.313], [-11.33, 0.727, -2.313], [0.0, 2.907, -2.313], [-8.812, 0.727, -2.313], [-10.071, 2.907, -2.313], [-6.294, 0.727, -2.313], [-7.553, 2.907, -2.313], [-2.518, 1.454, -1.799], [-3.777, 3.634, -1.799], [0.0, 1.454, -1.799], [-1.259, 3.634, -1.799], [-10.071, 1.454, -1.799], [-11.33, 3.634, -1.799], [-7.553, 1.454, -1.799], [-8.812, 3.634, -1.799], [-5.036, 1.454, -1.799], [-6.294, 3.634, -1.799], [-2.518, 1.454, -0.257], [-3.777, 3.634, -0.257], [0.0, 1.454, -0.257], [-1.259, 3.634, -0.257], [-10.071, 1.454, -0.257], [-11.33, 3.634, -0.257], [-7.553, 1.454, -0.257], [-8.812, 3.634, -0.257], [-5.036, 1.454, -0.257], [-6.294, 3.634, -0.257], [-1.259, 2.18, 0.257], [-2.518, 4.361, 0.257], [-11.33, 2.18, 0.257], [0.0, 4.361, 0.257], [-8.812, 2.18, 0.257], [-10.071, 4.361, 0.257], [-6.294, 2.18, 0.257], [-7.553, 4.361, 0.257], [-3.777, 2.18, 0.257], [-5.036, 4.361, 0.257], [-1.259, 2.18, 1.799], [-2.518, 4.361, 1.799], [-11.33, 2.18, 1.799], [0.0, 4.361, 1.799], [-8.812, 2.18, 1.799], [-10.071, 4.361, 1.799], [-6.294, 2.18, 1.799], [-7.553, 4.361, 1.799], [-3.777, 2.18, 1.799], [-5.036, 4.361, 1.799], [0.0, 2.907, 2.313], [-1.259, 0.727, 2.313], [-10.071, 2.907, 2.313], [-11.33, 0.727, 2.313], [-7.553, 2.907, 2.313], [-8.812, 0.727, 2.313], [-5.036, 2.907, 2.313], [-6.294, 0.727, 2.313], [-2.518, 2.907, 2.313], [-3.777, 0.727, 2.313], [-0.002, 2.91, 3.852], [-1.261, 0.726, 3.853], [-10.073, 2.906, 3.851], [-11.33, 0.726, 3.853], [-7.556, 2.908, 3.852], [-8.812, 0.725, 3.85], [-5.037, 2.909, 3.851], [-6.295, 0.729, 3.853], [-2.514, 2.907, 3.852], [-3.778, 0.726, 3.852], [-8.814, 3.634, 4.362], [-12.59, 1.453, 4.364], [-5.037, 1.455, 4.365], [-6.297, 3.635, 4.361], [-2.519, 1.453, 4.364], [-7.556, 1.455, 4.364], [-3.776, 3.633, 4.363], [-10.07, 1.452, 4.363], [-11.33, 3.633, 4.367], [-1.26, 3.635, 4.368], [-8.812, 3.635, 5.9], [-12.59, 1.452, 5.904], [-5.035, 1.455, 5.905], [-2.516, 1.453, 5.902], [-6.292, 3.635, 5.899], [-11.33, 3.631, 5.905], [-7.551, 1.454, 5.902], [-3.774, 3.632, 5.902], [-1.259, 3.635, 5.904], [-10.071, 1.454, 5.903], [-1.259, 2.181, 6.413], [-11.331, 2.177, 6.415], [-10.071, 4.36, 6.416], [-7.551, 4.359, 6.411], [-12.588, -0.003, 6.413], [-3.773, 2.18, 6.412], [-8.811, 2.18, 6.412], [-2.516, 0.0, 6.414], [-6.295, 2.182, 6.414], [-5.032, 4.36, 6.411], [-11.331, 2.178, 7.956], [-1.259, 2.18, 7.954], [-7.553, 4.356, 7.954], [-3.777, 2.18, 7.954], [-10.072, -0.001, 7.958], [-12.59, 0.001, 7.954], [-8.811, 2.177, 7.957], [-2.515, 0.002, 7.958], [-6.294, 2.179, 7.956], [-5.033, 0.0, 7.954], [-12.589, 2.908, 8.464], [-8.81, 0.722, 8.463], [-1.255, 0.728, 8.465], [-10.073, 2.906, 8.466], [-11.332, 0.725, 8.464], [-5.036, 2.907, 8.463], [-2.517, 2.908, 8.465], [-3.776, 0.728, 8.464], [-6.294, 0.726, 8.465], [-7.551, 2.903, 8.466], [-12.588, 2.909, 10.02], [-8.814, 0.725, 10.021], [-10.075, 2.905, 10.024], [-1.261, 0.728, 10.021], [-5.036, 2.909, 10.02], [-11.33, 0.729, 10.02], [-2.518, 2.906, 10.021], [-3.774, 0.726, 10.019], [-6.296, 0.73, 10.023], [-7.551, 2.907, 10.02], [-8.813, 3.628, 10.489], [-5.031, 1.457, 10.489], [-0.0, 1.456, 10.491], [-1.259, 3.635, 10.493], [-3.775, 3.635, 10.492], [-2.518, 1.453, 10.504], [-6.293, 3.64, 10.5], [-7.557, 1.453, 10.499], [-10.07, 1.45, 10.5], [-11.333, 3.638, 10.502], [-2.512, 1.462, 11.912], [-5.037, 1.479, 11.911], [-12.579, 1.479, 11.91], [-1.276, 3.607, 11.914], [-8.813, 3.608, 11.912], [-3.767, 3.619, 11.912], [-6.289, 3.645, 11.91], [-10.07, 1.453, 11.911], [-11.327, 3.63, 11.911], [-7.55, 1.451, 11.916], [-0.413, 0.302, 14.175], [-8.809, 0.393, 14.182], [-4.619, 0.306, 14.18], [-2.514, 2.487, 15.171], [-10.905, 2.523, 15.178], [-6.714, 2.523, 15.179], [-0.416, 2.501, 16.411], [-4.611, 2.502, 16.413], [-8.809, 2.55, 16.417], [-6.708, 0.342, 17.563], [-2.512, 0.319, 17.558], [-10.906, 0.342, 17.562], [-8.811, 2.518, 18.786], [-4.613, 2.511, 18.784], [-0.42, 2.511, 18.784], [-8.805, 0.338, 19.891], [-4.606, 0.333, 19.89], [-0.413, 0.333, 19.89], [-10.91, 2.52, 21.091], [-6.712, 2.52, 21.091], [-2.516, 2.519, 21.091], [-8.812, 0.339, 22.248], [-4.616, 0.339, 22.247], [-0.42, 0.338, 22.248], [-10.911, 0.343, 23.424], [-6.714, 0.344, 23.425], [-2.518, 0.344, 23.425], [-8.809, 2.522, 24.585], [-4.613, 2.524, 24.585], [-0.417, 2.522, 24.585], [-10.907, 0.338, 25.782], [-6.71, 0.343, 25.783], [-2.516, 0.343, 25.783], [-10.908, 2.519, 26.886], [-6.71, 2.526, 26.888], [-2.516, 2.526, 26.888], [-0.42, 0.338, 28.108], [-8.811, 0.338, 28.108], [-4.616, 0.36, 28.114]]}, "structure_relaxed_in_r2scan": {"lattice_angstrom": [[0.0, 4.361, 0.0], [-12.589, 0.0, 0.0], [-2.1, 0.703, 44.044]], "species": ["Si", "Si", "Si", "Si", "Si", "Si", "La", "La", "La", "F", "F", "F", "F", "F", "F", "F", "F", "F", "F", "C", "C", "C", "C", "C", "C", "C", "C", "C", "C", "C", "C", "C", "C", "C", "C", "C", "C", "C", "C", "C", "C", "C", "C", "C", "C", "C", "C", "C", "C", "C", "C", "C", "C", "C", "C", "C", "C", "C", "C", "C", "C", "C", "C", "C", "C", "C", "C", "C", "C", "C", "C", "C", "C", "C", "C", "C", "C", "C", "C", "C", "C", "C", "C", "C", "C", "C", "C", "C", "C", "C", "C", "C", "C", "C", "C", "C", "C", "C", "C", "C", "C", "C", "C", "C", "C", "C", "C", "C", "C", "C", "C", "C", "C", "C", "C", "C", "C", "C", "C", "C", "C", "C", "C", "C", "C", "C", "C", "C", "C", "C", "C", "C", "C", "C", "C", "C", "C", "C", "C", "C", "C", "C", "C", "C", "C", "C", "C", "C", "C", "C", "C", "C", "C", "C", "C", "C", "C", "C", "C", "C", "C", "C", "C", "C", "C", "C", "C", "C", "C", "C", "C", "C", "C", "C", "C", "C", "C", "C", "C", "C", "C", "C", "C", "C", "C", "C", "C", "C", "C", "C", "C", "C", "C", "C", "C", "C", "C", "C", "C", "C", "C", "C", "C", "C", "C", "C", "C", "C", "C", "C", "C", "C", "C", "C", "C", "C", "C", "C", "C", "F", "F", "F", "F", "F", "F", "F", "F", "F", "F", "La", "La", "La", "Si", "Si", "Si", "Si", "Si", "Si", "La", "La", "La", "Si", "Si", "Si", "Si", "Si", "Si", "La", "La", "La", "Si", "Si", "Si", "Si", "Si", "Si", "La", "La", "La", "Si", "Si", "Si", "Si", "Si", "Si", "La", "La", "La"], "cartesian_positions_angstrom": [[-8.805, 1.808, -14.668], [-0.411, 1.817, -14.67], [-4.61, 1.816, -14.67], [-10.902, 1.813, -13.433], [-6.708, 1.813, -13.433], [-2.51, 1.817, -13.439], [-8.805, 3.985, -12.532], [-0.413, 4.0, -12.537], [-4.608, 3.998, -12.537], [-7.544, 2.909, -9.851], [-10.08, 2.903, -9.854], [0.004, 2.888, -9.854], [-11.331, 0.708, -9.85], [-6.297, 0.707, -9.846], [-5.04, 2.888, -9.855], [-8.81, 0.714, -9.851], [-2.518, 2.904, -9.85], [-3.775, 0.718, -9.854], [-1.26, 0.713, -9.854], [-6.295, 0.718, -8.464], [-11.329, 0.72, -8.467], [-7.553, 2.899, -8.466], [-10.071, 2.899, -8.468], [-2.518, 2.898, -8.469], [-3.777, 0.717, -8.464], [-0.0, 2.895, -8.463], [-1.26, 0.715, -8.464], [-5.034, 2.897, -8.463], [-8.812, 0.718, -8.459], [-6.293, 3.625, -7.977], [-8.812, 3.625, -7.975], [-11.331, 3.627, -7.978], [-7.552, 1.446, -7.969], [-10.07, 1.446, -7.974], [-5.036, 1.445, -7.974], [-12.59, 1.443, -7.974], [-3.776, 3.626, -7.975], [-2.518, 1.446, -7.976], [-1.26, 3.623, -7.975], [-5.034, 1.447, -6.421], [-6.294, 3.627, -6.424], [-11.331, 3.626, -6.424], [-7.554, 1.447, -6.418], [-10.071, 1.447, -6.421], [-8.812, 3.63, -6.423], [-0.001, 1.447, -6.421], [-2.517, 1.448, -6.424], [-1.259, 3.628, -6.423], [-3.775, 3.628, -6.423], [-12.589, -0.007, -5.91], [-7.553, -0.006, -5.91], [-5.035, -0.007, -5.911], [-10.072, -0.006, -5.911], [-2.517, -0.004, -5.912], [-11.33, 2.175, -5.909], [-6.293, 2.176, -5.91], [-3.776, 2.175, -5.912], [-1.259, 2.176, -5.91], [-8.813, 2.177, -5.911], [-12.589, 4.358, -4.368], [-11.33, 2.178, -4.367], [-10.071, 4.358, -4.369], [-5.034, -0.005, -4.369], [-7.553, -0.002, -4.368], [-2.518, -0.002, -4.369], [-1.259, 2.177, -4.368], [-6.295, 2.178, -4.368], [-8.812, 2.177, -4.369], [-3.775, 2.177, -4.369], [-3.777, 0.724, -3.855], [-5.035, 2.903, -3.855], [-1.259, 0.725, -3.854], [-2.517, 2.906, -3.855], [-11.33, 0.725, -3.855], [-0.0, 2.905, -3.855], [-8.812, 0.724, -3.855], [-10.071, 2.905, -3.855], [-6.292, 0.724, -3.855], [-7.553, 2.906, -3.855], [-3.777, 0.727, -2.313], [-5.036, 2.907, -2.313], [-1.259, 0.727, -2.313], [-2.518, 2.907, -2.313], [-11.33, 0.727, -2.313], [0.0, 2.907, -2.313], [-8.812, 0.727, -2.313], [-10.071, 2.907, -2.313], [-6.294, 0.727, -2.313], [-7.553, 2.907, -2.313], [-2.518, 1.454, -1.799], [-3.777, 3.634, -1.799], [0.0, 1.454, -1.799], [-1.259, 3.634, -1.799], [-10.071, 1.454, -1.799], [-11.33, 3.634, -1.799], [-7.553, 1.454, -1.799], [-8.812, 3.634, -1.799], [-5.036, 1.454, -1.799], [-6.294, 3.634, -1.799], [-2.518, 1.454, -0.257], [-3.777, 3.634, -0.257], [0.0, 1.454, -0.257], [-1.259, 3.634, -0.257], [-10.071, 1.454, -0.257], [-11.33, 3.634, -0.257], [-7.553, 1.454, -0.257], [-8.812, 3.634, -0.257], [-5.036, 1.454, -0.257], [-6.294, 3.634, -0.257], [-1.259, 2.18, 0.257], [-2.518, 4.361, 0.257], [-11.33, 2.18, 0.257], [0.0, 4.361, 0.257], [-8.812, 2.18, 0.257], [-10.071, 4.361, 0.257], [-6.294, 2.18, 0.257], [-7.553, 4.361, 0.257], [-3.777, 2.18, 0.257], [-5.036, 4.361, 0.257], [-1.259, 2.18, 1.799], [-2.518, 4.361, 1.799], [-11.33, 2.18, 1.799], [0.0, 4.361, 1.799], [-8.812, 2.18, 1.799], [-10.071, 4.361, 1.799], [-6.294, 2.18, 1.799], [-7.553, 4.361, 1.799], [-3.777, 2.18, 1.799], [-5.036, 4.361, 1.799], [0.0, 2.907, 2.313], [-1.259, 0.727, 2.313], [-10.071, 2.907, 2.313], [-11.33, 0.727, 2.313], [-7.553, 2.907, 2.313], [-8.812, 0.727, 2.313], [-5.036, 2.907, 2.313], [-6.294, 0.727, 2.313], [-2.518, 2.907, 2.313], [-3.777, 0.727, 2.313], [-0.0, 2.908, 3.854], [-1.259, 0.728, 3.855], [-10.071, 2.91, 3.855], [-11.33, 0.728, 3.855], [-7.553, 2.909, 3.855], [-8.813, 0.729, 3.855], [-5.036, 2.908, 3.855], [-6.295, 0.727, 3.855], [-2.518, 2.91, 3.855], [-3.777, 0.729, 3.855], [-8.812, 3.636, 4.368], [-12.589, 1.456, 4.368], [-5.036, 1.455, 4.368], [-6.294, 3.635, 4.37], [-2.517, 1.457, 4.368], [-7.554, 1.456, 4.368], [-3.778, 3.636, 4.369], [-10.072, 1.457, 4.367], [-11.331, 3.636, 4.368], [-1.259, 3.636, 4.369], [-8.813, 3.638, 5.91], [-12.588, 1.456, 5.91], [-5.036, 1.456, 5.91], [-2.518, 1.458, 5.91], [-6.294, 3.637, 5.912], [-11.329, 3.638, 5.91], [-7.554, 1.456, 5.91], [-3.775, 3.637, 5.911], [-1.26, 3.637, 5.911], [-10.071, 1.458, 5.909], [-1.258, 2.184, 6.424], [-11.33, 2.185, 6.423], [-10.071, 4.366, 6.423], [-7.554, 4.364, 6.424], [-12.589, 0.003, 6.423], [-3.777, 2.184, 6.424], [-8.812, 2.185, 6.423], [-2.517, 0.005, 6.424], [-6.295, 2.183, 6.424], [-5.035, 4.364, 6.423], [-11.329, 2.185, 7.966], [-1.259, 2.186, 7.966], [-7.554, 4.367, 7.966], [-3.776, 2.186, 7.966], [-10.07, 0.006, 7.966], [-12.588, 0.005, 7.966], [-8.814, 2.188, 7.966], [-2.517, 0.006, 7.966], [-6.294, 2.184, 7.966], [-5.035, 0.006, 7.966], [-12.588, 2.912, 8.477], [-8.812, 0.734, 8.477], [-1.257, 0.733, 8.477], [-10.072, 2.915, 8.479], [-11.33, 0.733, 8.477], [-5.035, 2.913, 8.476], [-2.517, 2.915, 8.478], [-3.776, 0.733, 8.477], [-6.294, 0.733, 8.478], [-7.553, 2.914, 8.475], [-12.586, 2.916, 10.03], [-8.814, 0.734, 10.03], [-10.071, 2.917, 10.033], [-1.258, 0.736, 10.03], [-5.036, 2.916, 10.029], [-11.328, 0.735, 10.03], [-2.517, 2.918, 10.032], [-3.773, 0.737, 10.03], [-6.296, 0.738, 10.031], [-7.553, 2.916, 10.029], [-8.811, 3.642, 10.515], [-5.034, 1.463, 10.515], [0.002, 1.464, 10.516], [-1.257, 3.644, 10.518], [-3.777, 3.645, 10.518], [-2.516, 1.464, 10.524], [-6.294, 3.645, 10.518], [-7.556, 1.463, 10.52], [-10.071, 1.463, 10.522], [-11.33, 3.645, 10.523], [-2.516, 1.471, 11.906], [-5.039, 1.476, 11.909], [-12.586, 1.481, 11.911], [-1.261, 3.634, 11.911], [-8.813, 3.638, 11.912], [-3.773, 3.639, 11.91], [-6.294, 3.654, 11.903], [-10.071, 1.474, 11.91], [-11.33, 3.64, 11.909], [-7.552, 1.467, 11.908], [-0.414, 0.338, 14.51], [-8.807, 0.361, 14.509], [-4.613, 0.338, 14.51], [-2.513, 2.519, 15.417], [-10.904, 2.526, 15.414], [-6.71, 2.526, 15.415], [-0.414, 2.519, 16.644], [-4.612, 2.52, 16.645], [-8.807, 2.533, 16.645], [-6.709, 0.344, 17.828], [-2.512, 0.338, 17.828], [-10.905, 0.344, 17.828], [-8.806, 2.523, 19.032], [-4.61, 2.52, 19.033], [-0.414, 2.52, 19.033], [-8.807, 0.341, 20.082], [-4.611, 0.339, 20.083], [-0.415, 0.34, 20.083], [-10.904, 2.519, 21.301], [-6.709, 2.52, 21.301], [-2.512, 2.519, 21.301], [-8.807, 0.338, 22.43], [-4.61, 0.338, 22.43], [-0.414, 0.338, 22.43], [-10.904, 0.338, 23.587], [-6.709, 0.338, 23.586], [-2.512, 0.337, 23.586], [-8.807, 2.518, 24.718], [-4.61, 2.518, 24.717], [-0.414, 2.517, 24.718], [-10.905, 0.336, 25.936], [-6.709, 0.337, 25.934], [-2.512, 0.337, 25.934], [-10.904, 2.516, 26.988], [-6.708, 2.517, 26.987], [-2.512, 2.518, 26.987], [-0.414, 0.336, 28.194], [-8.807, 0.335, 28.194], [-4.61, 0.339, 28.192]]}}], "notes_on_the_results": {"notes": ["at electron barriers under 0.36 eV the Fermi level is inside r²SCAN's own conduction band, whose electrons may hold the barrier up", "the search could add or remove atoms at the chemical potentials given, as if from a reservoir, and the interface energy includes what that gained; had the two crystals been their only source, with pure elements left over, the same cells would give −4.81 J/m², or less if those elements reacted in turn"]}, "run_times": ["structure search with the learned potential PET-MAD (268 atoms): 2,225 s on 16 vCPUs (AMD EPYC).", "r²SCAN relaxation in our DFT code (268 atoms): 863 s on 16 vCPUs (AMD EPYC).", "r²SCAN single point in our DFT code (268 atoms): 1,378 s on 16 vCPUs (Intel Xeon)."]}